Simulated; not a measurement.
{"formula": "LaPt2ZnGa2", "space_group": "P-3m1", "property": "plasma frequency and Fermi velocity", "method": {"name": "r²SCAN", "program": "The DFT code and BoltzTraP2 26.3.1", "known_error": "In our tests on 28 metals, its plasma frequencies missed the measured ones by 13% in the median and were mostly too high, most of all in the magnets Fe and FeSn, at 1.7 and 2.6 times the measured."}, "notes": ["BoltzTraP2 interpolated the bands from 523 irreducible k-points. The sums over the Fermi surface are at 300 K, without spin–orbit coupling. The plasma frequency is Drude's, unscreened. All electrons are taken to have one mean free path λ, which isn't calculated. Correlations that make electrons heavier are left out."], "structure": {"cell": {"a": 4.345, "c": 6.971}, "sites": [["La", "1a", 0, 0, 0], ["Pt", "2d", "1/3", "2/3", 0.3037], ["Zn", "1b", 0, 0, 0.5], ["Ga", "2d", "1/3", "2/3", 0.6873]], "relaxed_in": "r²SCAN", "starting_structure": "a calculated one from the Alexandria database"}, "values": {"plasma_frequency_eV": 5.22, "rms_fermi_velocity_1e5_m_per_s": 6.2, "resistivity_times_mean_free_path_1e-16_ohm_m2": 12.7, "lowest_plasma_frequency_eV": 2.35, "highest_plasma_frequency_eV": 6.17, "resistivity_times_mean_free_path_along_best_axis_1e-16_ohm_m2": 9.48, "resistivity_times_mean_free_path_along_worst_axis_1e-16_ohm_m2": 40.3}, "ground_state": {"method": "r²SCAN", "program": "dft", "energy_above_hull_meV_per_atom": 63, "magnetic_order": "none"}, "notes_on_the_results": {"notes": ["The plasma frequency is 6.17 eV in the ab plane and 2.35 along c, with a root mean square of 5.22. On their own k-mesh, these sums have 0.52 states per eV and atom at the Fermi level.", "The resistivity times λ is 9.48 × 10⁻¹⁶ Ω m² in the ab plane and 40.3 along c, with a harmonic mean of 12.7."]}, "run_times": {"this_property": ["r²SCAN single point with band energies, 2 runs (6 atoms, 450 k-points): 12 s (bands at 82 k-points) and 21 s (bands at 238 k-points) on 4 vCPUs (AMD EPYC).", "r²SCAN single point with band energies, 3 runs (6 atoms, 450 k-points): from 10 s (bands at 320 k-points) to 14 s (bands at 523 k-points) on 16 vCPUs (AMD EPYC), summing to 36 s.", "BoltzTraP2, band interpolation and Boltzmann transport, 3 runs (6 atoms, 5 bands): from 7 s (523 irreducible k-points) to 11 s (238 irreducible k-points) on 4 vCPUs (AMD EPYC), summing to 27 s.", "Together these used 14 vCPU-minutes."]}}